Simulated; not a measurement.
{"formula": "Y3Rh9Zn3Si2", "space_group": "P-62m", "property": "electric field gradients and quadrupole couplings", "method": {"name": "r²SCAN", "program": "dft", "known_error": "In our tests on 74 crystals, 83 quadrupole couplings of various elements lay typically 10% from the measured ones, and within 25% four times in five, though small ones can be far off."}, "notes": ["The gradients are for atoms at rest. Vzz is the tensor's principal value of largest size. A coupling is the size of eQVzz/h, for the isotope's tabulated quadrupole moment Q (Stone, IAEA, INDC(NDS)-0833, 2021). A site's number counts its element's sites in the structure's order."], "caution": "Some of these results are doubtful; see the notes after them.", "structure": {"cell": {"a": 9.617, "c": 3.319}, "sites": [["Y", "3f", 0.3949, 0, 0], ["Rh", "3g", 0.1646, 0, 0.5], ["Rh", "6k", 0.1778, 0.7026, 0.5], ["Zn", "3f", 0.7647, 0, 0], ["Si", "2c", "1/3", "2/3", 0]], "relaxed_in": "r²SCAN", "starting_structure": "a guess, made by putting other elements into another crystal's structure, and relaxing or resizing it with learned potentials"}, "values": {"sites": {"Y": {"Vzz_1e21_V_per_m2": 4.76, "asymmetry": 0.36}, "Rh1": {"Vzz_1e21_V_per_m2": 5.32, "asymmetry": 0.64}, "Rh2": {"Vzz_1e21_V_per_m2": 3.3, "asymmetry": 0.33}, "Zn": {"Vzz_1e21_V_per_m2": -1.14, "asymmetry": 0.57, "Vzz_axis": "at right angles to c", "isotope": "67Zn", "quadrupole_coupling_size_MHz": 3.37, "highest_NQR_line_MHz": 0.958}, "Si": {"Vzz_1e21_V_per_m2": -1.19, "asymmetry": 0.0}}}, "ground_state": {"method": "r²SCAN", "program": "dft", "energy_above_hull_meV_per_atom": 5, "magnetic_order": "none"}, "notes_on_the_results": {"notes": ["At Y, Rh1, Rh2 and Si, a coarser mesh of k-points may change the gradient by up to a quarter, or by 0.04 × 10²¹ V/m² where it is small."]}, "run_times": {"this_property": ["r²SCAN single point with electric field gradients (17 atoms, 931 k-points): 32 s on 16 vCPUs (AMD EPYC).", "r²SCAN single point with electric field gradients (17 atoms, 375 k-points): 60 s on 4 vCPUs (AMD EPYC).", "Together these used 13 vCPU-minutes."]}}